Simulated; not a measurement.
{"formula": "Ba2EuSbO6", "space_group": "C2/m", "property": "relaxed structure and ground state", "method": {"name": "PBE0", "program": "dft", "in_general": "The crystal is relaxed with density functional theory in a plane-wave PAW code, using PBE0, a hybrid functional with a quarter of exact exchange, with spin. DFT starts from a learned potential's guess (PET-MAD or PET-OMat) where that lies near the starting structure, and from the starting structure too where the guess goes far. A few collinear magnetic orders are tried wherever a moment survives, and the relaxation keeps the starting symmetry unless such an order lowers it. All this is at 0 K, for perfectly ordered crystals, without zero-point energy, spin–orbit coupling, a Hubbard U or long-range dispersion forces. Here r²SCAN relaxes each crystal first and searches its magnetic orders. PBE0 then relaxes it again on a coarser k-mesh, and its energy is corrected to the usual mesh by the change that r²SCAN shows between the two. In HSE06, where we tested it, that leaves an error of about 2 meV per atom in an insulator, and up to 20 in a metal. Where both functionals give a crystal no moments and a gap of over 0.15 eV, and r²SCAN shows that the coarser mesh displaces its structure, that is corrected in the same way."}, "notes": ["Eu's 4f electrons are in the valence. Functionals often place such levels poorly, and we haven't tested PBE0 on them."], "caution": "Some of these results are doubtful; see the notes after them.", "values": {"volume_Å3_per_atom": 15.29, "density_g_per_cm3": 7.0, "formation_energy_eV_per_atom": -2.579, "band_gap_eV": 4.53, "least_direct_gap_eV": 4.56, "magnetic_order": "antiferromagnetic", "net_spin_moment_μB_per_formula_unit": 0.0, "largest_atomic_spin_moment_μB": 5.86}, "structure": {"cell": {"a": 10.366, "b": 6.004, "c": 6.01, "beta": 125.15}, "sites": [["Ba", "4i", 0.2495, 0, 0.7473], ["Eu", "2a", 0, 0, 0], ["Sb", "2d", 0, 0.5, 0.5], ["O", "4i", 0.267, 0, 0.2302], ["O", "8j", 0.0197, 0.2662, 0.2869]], "relaxed_in": "PBE0", "starting_structure": "a measured one from the Crystallography Open Database", "before_relaxation": {"space_group": "Fm-3m", "cell": {"a": 8.489}, "sites": [["Ba", "8c", 0.25, 0.25, 0.25], ["Eu", "4a", 0, 0, 0], ["Sb", "4b", 0.5, 0.5, 0.5], ["O", "24e", 0.265, 0, 0]]}}, "measured": ["Measured at an unlisted temperature, in space group Fm-3m: a = 8.489 Å (Zeitschrift für anorganische und allgemeine Chemie 510, 194, 1984; COD 1535913). The relaxed volume is the same. The relaxed crystal is less symmetric than the measured one: its cell's shape differs by strains of up to 0.3%, and its atoms are displaced by up to 0.22 Å."], "notes_on_the_results": {"notes": ["Relaxed Ba₂EuSbO₆: space group C2/m, 10 atoms in the primitive cell, 15.29 Å³ per atom, 7.00 g/cm³", "The crystal began in space group Fm-3m with 10 atoms in the primitive cell, and lost some of that symmetry.", "Neighbours: Ba has 12 O at 2.80 to 3.22 Å [BaO₁₂ cuboctahedron]. Eu has 6 O at 2.27 Å [EuO₆ octahedron]. Sb has 6 O at 1.99 Å [SbO₆ octahedron]. O1 has 1 Sb at 1.99 Å, 1 Eu at 2.27 Å and 4 Ba (1 at 2.80, 2 at 3.01 and 1 at 3.22 Å). O2 has 1 Sb at 1.99 Å, 1 Eu at 2.27 Å and 4 Ba (2 at 2.88, 1 at 3.12 and 1 at 3.14 Å). The shortest Ba–Sb distance is 3.66 Å and Ba–Eu 3.67 Å.", "Formation energy: −2.579 eV per atom, from bcc Ba (space group Im-3m), distorted bcc Eu (space group Cmme, antiferromagnetic in the lowest state that our search found in PBE0), rhombohedral Sb (space group R-3m) and O₂ molecules.", "A moment of about 6 μB marks Eu as trivalent, or nearly so. The real trivalent ion has no moment in its ground state, since its orbital moment, which is left out here, cancels its spin. Functionals also tend to put its one empty majority-spin 4f level too low, which can make a gap far too narrow.", "Magnetism: antiferromagnetic, with no net moment. Spins are opposed in half of the Eu–Eu pairs at 6.00 Å and in all at 8.48 Å. The spins form alternating (001) layers, 4.9 Å apart. The moments within atomic spheres, whose radii are about 0.4 of each atom's shortest bond and so grow with it, are Eu ±5.86 μB. r²SCAN searched the magnetic orders from 11 collinear starts, and its best with opposed spins was then relaxed in PBE0, as were parallel spins. In PBE0 it lies 16.1 meV per Eu below them. In r²SCAN itself, the best order with opposed spins lies 0.2 meV per Eu above parallel spins.", "r²SCAN had relaxed the crystal to 15.43 Å³ per atom.", "Band gap (PBE0): 4.53 eV, indirect. The least direct gap is 4.56 eV. That is in the zone of the magnetic cell, which is twice as large as the crystal's primitive cell and folds its bands. On this structure r²SCAN's gap is 0.61 eV, and its least direct gap is 0.72 eV."], "on_the_method": {"caveats": ["A moment of about 6 μB marks Eu as trivalent, or nearly so. The real trivalent ion has no moment in its ground state, since its orbital moment, which is left out here, cancels its spin. Functionals also tend to put its one empty majority-spin 4f level too low, which can make a gap far too narrow."]}}, "run_times": {"this_calculation": ["r²SCAN single point, 11 runs (spin-polarised): from 7 s (10 atoms, 4×4×4 k-mesh, light settings) to 63 s (20 atoms, 64 k-points, light settings) on 4 vCPUs (AMD EPYC), summing to 4.2 min.", "r²SCAN single point (20 atoms, 256 k-points, spin-polarised): 46 s on 16 vCPUs (AMD EPYC).", "r²SCAN relaxation, 2 runs (spin-polarised): 19 s (10 atoms, 6×6×6 k-mesh, 4 steps) and 47 s (20 atoms, 108 k-points, 5 steps) on 16 vCPUs.", "r²SCAN single point, 8 runs (spin-polarised): from 7 s (10 atoms, 4×4×4 k-mesh, light settings) to 17 s (20 atoms, 32 k-points, light settings) on 4 vCPUs (AMD EPYC), summing to 97 s.", "r²SCAN single point, 2 runs (20 atoms, spin-polarised): 9 s (108 k-points) and 19 s (120 k-points) on 16 vCPUs (AMD EPYC).", "r²SCAN relaxation (10 atoms, 5×5×5 k-mesh, spin-polarised, 6 steps): 22 s on 16 vCPUs (Intel Xeon).", "PBE0 single point, 3 runs (spin-polarised): from 27 s (10 atoms, 4×4×4 k-mesh) to 51 s (20 atoms, 32 k-points) on 16 vCPUs, summing to 1.9 min.", "PBEsol+U single point, 4 runs (spin-polarised): from 6 s (10 atoms, 16 k-points) to 14 s (20 atoms, 15 k-points) on 4 vCPUs (AMD EPYC), summing to 38 s.", "PBEsol+U search for the lowest filling of the orbitals, 2 runs (spin-polarised, light settings): 14 s (10 atoms, 16 k-points) and 1.8 min (20 atoms, 15 k-points) on 4 vCPUs (AMD EPYC).", "PBE0 single point, 2 runs (spin-polarised): 95 s (10 atoms, 4×4×4 k-mesh) and 5.2 min (20 atoms, 32 k-points) on 16 vCPUs.", "PBE0 relaxation, 2 runs (spin-polarised): 57 s (10 atoms, 4×4×4 k-mesh, 5 steps) and 3.6 min (20 atoms, 32 k-points, 6 steps) on 16 vCPUs (AMD EPYC).", "r²SCAN single point with band energies, 2 runs (20 atoms, 120 k-points, spin-polarised): 39 s (bands at 38 k-points) and 2.3 min (bands at 149 k-points) on 16 vCPUs.", "PBE0 single point with band energies (20 atoms, 24 k-points, bands at 2 k-points, spin-polarised): 57 s on 16 vCPUs (AMD EPYC).", "Together these used 5.8 vCPU-hours."]}}